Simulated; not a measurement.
{"formula": "Au3P11", "space_group": "Cm", "property": "electric field gradients and quadrupole couplings", "method": {"name": "r²SCAN", "program": "dft", "known_error": "These runs use's own PAW data, which differ from the ground state's."}, "notes": ["The gradients are for atoms at rest. Vzz is the tensor's principal value of largest size. A coupling is the size of eQVzz/h, for the isotope's tabulated quadrupole moment Q (Stone, IAEA, INDC(NDS)-0833, 2021). A site's number counts its element's sites in the structure's order.", "Spin–orbit coupling is left out, which can move the gradients at and beside Au. In our tests it moved some heavy elements' by next to nothing, and Bi's in Bi₂Se₃ by over half."], "caution": "Some of these results are doubtful; see the notes after them.", "structure": {"cell": {"a": 12.907, "b": 7.536, "c": 6.506, "beta": 118.89}, "sites": [["Au", "2a", 0, 0, 0], ["Au", "2a", 0.3034, 0, 0.8752], ["Au", "2a", 0.6005, 0, 0.7998], ["P", "2a", 0.0996, 0, 0.7559], ["P", "2a", 0.5121, 0, 0.0583], ["P", "2a", 0.7823, 0, 0.7498], ["P", "4b", 0.0161, 0.2347, 0.5353], ["P", "4b", 0.0747, 0.2513, 0.2644], ["P", "4b", 0.2642, 0.2688, 0.5254], ["P", "4b", 0.3336, 0.3492, 0.292]], "relaxed_in": "r²SCAN", "starting_structure": "a calculated one from the Open Quantum Materials Database"}, "values": {"sites": {"Au1": {"Vzz_1e21_V_per_m2": -4.14, "asymmetry": 0.68, "Vzz_axis": "towards a neighbouring P", "isotope": "197Au", "quadrupole_coupling_size_MHz": 54.8, "highest_NQR_line_MHz": 29.4}, "Au2": {"Vzz_1e21_V_per_m2": -48.9, "asymmetry": 0.33, "Vzz_axis": "towards a neighbouring P", "isotope": "197Au", "quadrupole_coupling_size_MHz": 647, "highest_NQR_line_MHz": 330}, "Au3": {"Vzz_1e21_V_per_m2": -18.5, "asymmetry": 0.06, "Vzz_axis": "towards a neighbouring P", "isotope": "197Au", "quadrupole_coupling_size_MHz": 244, "highest_NQR_line_MHz": 122}, "P1": {"Vzz_1e21_V_per_m2": -8.1, "asymmetry": 0.95}, "P2": {"Vzz_1e21_V_per_m2": -7.59, "asymmetry": 0.83}, "P3": {"Vzz_1e21_V_per_m2": 6.6, "asymmetry": 0.71}, "P4": {"Vzz_1e21_V_per_m2": -6.68, "asymmetry": 0.22}, "P5": {"Vzz_1e21_V_per_m2": -5.61, "asymmetry": 0.32}, "P6": {"Vzz_1e21_V_per_m2": -8.47, "asymmetry": 0.11}, "P7": {"Vzz_1e21_V_per_m2": -9.46, "asymmetry": 0.37}}}, "ground_state": {"method": "r²SCAN", "program": "dft", "energy_above_hull_meV_per_atom": 20, "magnetic_order": "none"}, "notes_on_the_results": {"notes": ["By Löwdin's projections in the DFT code, Au1's d orbitals hold 9.64 electrons, and dxy + dx²−y² − (dxz + dyz)/2 − dz² is 0.00, with z along the axis of Vzz; Au2's d orbitals hold 9.67 electrons, and dxy + dx²−y² − (dxz + dyz)/2 − dz² is +0.18, with z along the axis of Vzz; Au3's d orbitals hold 9.65 electrons, and dxy + dx²−y² − (dxz + dyz)/2 − dz² is +0.07, with z along the axis of Vzz. These counts move charge from anions to cations, so they compare only between sites with like neighbours, and to about 0.03 electron. A positive imbalance makes Vzz more positive, but uneven p orbitals, which aren't counted, often outweigh it.", "The gradient at Au1, Au2 and Au3 is less sure than the known error says. Those of linear gold(I) were 11 to 38% too small, and those of square-planar gold(III) up to 1.9 mm/s off, most of all where the measured one is near zero.", "Where the asymmetry is near 1, Vzz's sign and axis say little.", "The remaining notes are on the crystal's structure and ground state.", "The crystal's relaxation moved far from the starting structure.", "At its size, the gap in r²SCAN is typically 20 to 40% too narrow, by our tests, and can be under half the real one."]}, "run_times": {"this_property": ["r²SCAN single point with electric field gradients (14 atoms, 150 k-points): 65 s on 4 vCPUs (Intel Xeon).", "r²SCAN single point (14 atoms, 150 k-points): 13 s on 16 vCPUs (AMD EPYC).", "Together these used 7.8 vCPU-minutes."]}}